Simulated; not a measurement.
{"material": "amorphous Ge₃₀Ga₉Te₃₁Se₃₀", "family": "selector and phase-change alloys", "design": {"base": "Ge", "second": "Te", "second_percent": 31, "third": "Se", "third_percent": 30, "fourth": "Ga", "fourth_percent": 9}, "nominal_atomic_percent": {"Ga": 9.0, "Ge": 30.0, "Se": 30.0, "Te": 31.0}, "method": "One cell of this glass, which learned potentials quenched from the melt and DFT then relaxed. One cell's values scatter about the glass's. The melts were cooled under a load, which was chosen to bring six trial glasses near their measured densities. So fast a quench leaves more disorder than a real glass has, and the composition may really crystallise or unmix. VASP then calculated the cells in r²SCAN+rVV10 at one k-point, without spin. A cell counts as relaxed if no force is over 0.15 eV/Å. A learned potential proposes how the ions follow a strain or a field, and directions in which it slides are pinned. That can leave one cell's modulus a fifth too high. The moduli are Voigt's averages, an upper bound. Neighbours are counted within 0.4 Å of the sum of their covalent radii but not across four-membered rings, and their means are over the atoms. The mean bond length averages each kind of bond's median. The formation energy is from the elements' crystals and molecules, whose runs had their own cutoff and k-meshes, with no correction. The electrons' responses are plain r²SCAN's. The spectrum is of independent electrons on a finer mesh, with the empty bands raised by HSE06's shift. Tauc's line is fitted where α is 100,000 to 400,000 per cm. The index is at 1550 nm, from that spectrum alone. The index leaves out the defects' absorption, below the Tauc gap or under 0.25 eV in r²SCAN. A nearly gapless cell's index can be a fifth from the others'.", "check_against_measurements": {"summary": "Against measurements on chalcogenide films and glasses, this method's mean error, and its root-mean-square error in a change, were: density 3% low and 4% (32 cases, and 1 with no value); Young's modulus 14% low and 20% (32 cases); index 7% high and 11% (18 cases); dielectric constant κ 4% high and 24% (8 cases, and 2 with no value); Tauc gap 22% low and 29% (27 cases). Over amorphous materials of all sorts, they were 1% high and 2% for 50 bond lengths, and 1% high and 13% for 53 coordination numbers. Between like materials the Tauc gap did no better than predicting no change. There were too few cases to judge dielectric constant κ. No formation energy or thermal conductivity was compared.", "properties": {"density": {"bar": "met", "least_change_taken_as_resolved": "10%"}, "Young's modulus": {"bar": "missed, with an error in a change of 20%, against a bar of 13% and 44% for predicting no change", "least_change_taken_as_resolved": "22%"}, "refractive index": {"bar": "missed, with an error in a change of 11%, against a bar of 3.5% and 22% for predicting no change", "least_change_taken_as_resolved": "13%"}, "mean bond length": {"bar": "missed, with an error in a change of 2.7% among films, against a bar of 2% and 22% for predicting no change", "least_change_taken_as_resolved": "4%"}, "mean coordination number": {"bar": "missed, with an error in a change of 13% (15% among films), against a bar of 10% and 69% for predicting no change", "least_change_taken_as_resolved": "17%"}}, "failed": {"Tauc gap, between like materials": "an error in a change of 29%, against a bar of 9% and 24% for predicting no change"}}, "atoms_in_the_cell": {"Ga": 10, "Ge": 30, "Se": 30, "Te": 31}, "density_g_per_cm3": 5.081, "youngs_modulus_gpa": 28.724, "mean_coordination": 2.891, "mean_bond_length_angstrom": 2.557, "formation_energy_ev_per_atom": -0.15, "static_dielectric_constant": 21.023, "refractive_index": 3.665, "tauc_gap_ev": 0.533, "bulk_modulus_gpa": 20.135, "shear_modulus_gpa": 11.378, "electronic_dielectric_constant": 11.702, "hse06_gap_between_levels_at_gamma_ev": 0.968, "failures": [], "structure_from_the_learned_potential": {"cubic_cell_side_angstrom": 14.469, "positions_angstrom": {"Ga": [[1.513, 13.444, 13.657], [9.849, 7.164, 1.736], [11.95, 5.09, 0.496], [13.438, 12.584, 6.189], [0.571, 8.203, 9.708], [3.162, 4.593, 8.682], [5.062, 6.926, 10.767], [5.127, 6.905, 7.515], [1.947, 10.777, 4.062], [10.58, 3.196, 12.01]], "Ge": [[10.802, 14.363, 13.256], [5.126, 1.81, 6.607], [3.167, 5.049, 5.129], [12.835, 10.404, 5.251], [4.308, 13.938, 9.18], [1.087, 12.828, 10.144], [3.942, 10.382, 9.316], [4.398, 1.804, 0.465], [9.494, 10.517, 8.178], [1.18, 0.105, 2.603], [1.049, 4.676, 2.038], [8.415, 1.745, 5.706], [9.84, 4.527, 4.078], [4.887, 10.42, 2.439], [10.883, 11.023, 0.076], [11.398, 10.468, 3.181], [7.107, 11.567, 14.089], [1.207, 5.678, 12.684], [7.089, 4.312, 12.87], [8.824, 8.3, 5.768], [2.432, 1.465, 11.053], [12.577, 14.427, 0.947], [7.971, 3.577, 0.615], [0.231, 2.048, 5.359], [9.25, 11.796, 11.286], [11.422, 0.152, 8.027], [12.409, 6.56, 10.311], [4.362, 7.636, 4.077], [3.876, 11.248, 11.676], [10.916, 3.656, 8.223]], "Se": [[0.404, 0.309, 11.974], [5.027, 12.051, 8.003], [13.298, 8.493, 11.369], [9.951, 2.171, 3.925], [14.084, 3.961, 0.246], [8.84, 9.884, 14.017], [5.481, 10.114, 13.061], [6.343, 6.919, 5.488], [2.123, 0.34, 8.716], [9.373, 12.752, 9.027], [5.852, 1.22, 8.8], [8.342, 3.219, 11.209], [12.429, 9.6, 1.193], [9.297, 1.794, 7.939], [6.486, 12.131, 1.864], [5.693, 8.7, 9.103], [5.512, 5.071, 9.182], [3.609, 14.011, 0.336], [3.031, 2.968, 6.774], [13.936, 6.444, 8.482], [5.652, 8.24, 2.007], [14.466, 12.849, 1.073], [4.421, 13.574, 11.527], [7.809, 10.422, 6.542], [10.554, 6.765, 13.96], [2.731, 6.56, 7.201], [2.67, 10.865, 1.745], [12.545, 4.563, 11.676], [11.357, 1.05, 11.233], [6.667, 3.374, 5.755]], "Te": [[2.978, 2.928, 2.432], [0.253, 8.815, 4.454], [9.956, 5.429, 6.495], [7.82, 5.438, 2.47], [4.404, 10.282, 5.041], [4.812, 2.983, 12.599], [6.759, 1.504, 1.601], [1.836, 7.052, 1.401], [9.167, 9.12, 10.408], [2.626, 7.675, 11.379], [13.343, 1.513, 3.075], [11.473, 9.113, 7.057], [7.64, 13.749, 5.323], [11.837, 5.92, 3.038], [11.849, 11.983, 12.322], [1.303, 13.157, 5.132], [9.901, 6.526, 9.608], [6.836, 6.879, 12.679], [4.941, 14.334, 4.909], [13.239, 2.333, 7.592], [1.611, 10.176, 8.252], [10.557, 12.81, 2.036], [9.0, 9.275, 3.125], [1.347, 3.905, 10.388], [1.547, 10.964, 12.726], [13.209, 12.448, 8.814], [11.129, 13.631, 5.54], [10.465, 2.823, 0.28], [7.953, 13.706, 12.795], [3.425, 5.422, 14.187], [0.426, 4.768, 4.67]]}}, "structure_relaxed_by_dft": {"cubic_cell_side_angstrom": 14.433, "positions_angstrom": {"Ga": [[1.583, 13.426, 13.632], [9.819, 7.141, 1.813], [11.963, 5.117, 0.494], [13.378, 12.565, 6.199], [0.567, 8.252, 9.634], [3.042, 4.553, 8.614], [5.014, 6.867, 10.746], [5.092, 6.846, 7.528], [1.914, 10.793, 4.049], [10.604, 3.206, 11.891]], "Ge": [[10.84, 0.002, 13.198], [5.062, 1.764, 6.587], [3.168, 5.095, 5.077], [12.829, 10.353, 5.293], [4.297, 13.865, 9.176], [1.111, 12.752, 10.129], [3.998, 10.313, 9.32], [4.484, 1.737, 0.417], [9.506, 10.532, 8.237], [1.252, 0.149, 2.626], [1.058, 4.699, 1.999], [8.365, 1.731, 5.646], [9.738, 4.496, 4.074], [4.823, 10.331, 2.408], [10.821, 10.974, 0.128], [11.372, 10.514, 3.237], [7.039, 11.397, 14.044], [1.092, 5.652, 12.663], [7.076, 4.221, 12.771], [8.82, 8.245, 5.869], [2.414, 1.488, 10.94], [12.569, 14.361, 0.94], [7.999, 3.554, 0.544], [0.302, 2.069, 5.279], [9.304, 11.804, 11.265], [11.464, 0.24, 8.065], [12.329, 6.617, 10.169], [4.27, 7.626, 4.164], [3.878, 11.181, 11.667], [10.915, 3.629, 8.231]], "Se": [[0.471, 0.446, 12.081], [5.182, 11.991, 8.094], [13.184, 8.57, 11.216], [9.944, 2.151, 3.887], [14.082, 3.968, 0.159], [8.828, 9.755, 13.993], [5.376, 9.946, 13.093], [6.278, 6.883, 5.484], [2.107, 0.244, 8.621], [9.32, 12.791, 9.072], [5.807, 1.223, 8.791], [8.349, 3.127, 11.119], [12.427, 9.621, 1.264], [9.265, 1.771, 7.863], [6.478, 11.983, 1.854], [5.753, 8.612, 9.117], [5.394, 4.984, 9.168], [3.657, 13.936, 0.429], [2.958, 2.935, 6.707], [13.929, 6.462, 8.391], [5.515, 8.112, 2.035], [0.052, 12.844, 1.103], [4.286, 13.547, 11.547], [7.78, 10.367, 6.651], [10.564, 6.823, 14.004], [2.687, 6.569, 7.189], [2.622, 10.854, 1.728], [12.432, 4.782, 11.736], [11.603, 1.128, 11.201], [6.595, 3.334, 5.698]], "Te": [[3.087, 3.053, 2.325], [0.259, 8.772, 4.437], [9.845, 5.415, 6.547], [7.759, 5.414, 2.41], [4.404, 10.314, 5.003], [4.8, 2.885, 12.485], [6.855, 1.434, 1.53], [1.817, 7.066, 1.207], [9.192, 9.204, 10.53], [2.589, 7.692, 11.341], [13.343, 1.578, 2.913], [11.442, 9.033, 7.072], [7.606, 13.684, 5.397], [11.806, 5.844, 3.077], [11.835, 11.998, 12.385], [1.28, 13.165, 5.138], [9.808, 6.523, 9.462], [6.827, 6.783, 12.624], [4.888, 14.244, 4.896], [13.307, 2.41, 7.501], [1.597, 10.338, 8.285], [10.461, 12.805, 2.032], [9.022, 9.227, 3.265], [1.199, 3.835, 10.296], [1.538, 10.927, 12.727], [13.196, 12.369, 8.806], [11.1, 13.671, 5.547], [10.506, 2.839, 0.209], [7.829, 13.51, 12.747], [3.407, 5.39, 14.051], [0.434, 4.817, 4.656]]}}, "run_times": ["melt and quench on a learned NEP in LAMMPS, and an anneal on PET-MAD-S 1.6, 6 runs (96 to 101 atoms): 1,000 to 1,502 s each on 4 vCPUs (AMD EPYC).", "r²SCAN+rVV10 relaxation in VASP, 6 runs (96 to 101 atoms): 448 to 1,164 s each on 16 vCPUs (AMD EPYC).", "r²SCAN response to a field in VASP, 4 runs (96 to 101 atoms): 1,005 to 2,449 s each on 16 vCPUs (AMD EPYC, Intel Xeon).", "r²SCAN+rVV10 force constants in VASP, 4 runs (96 to 101 atoms): 527 to 1,086 s each on 16 vCPUs (AMD EPYC, Intel Xeon).", "r²SCAN+rVV10 elastic constants in VASP, 6 runs (96 to 101 atoms): 688 to 1,196 s each on 16 vCPUs (AMD EPYC).", "HSE06 levels in VASP, 4 runs (96 to 101 atoms): 194 to 256 s each on 16 vCPUs (AMD EPYC).", "r²SCAN optical spectrum in VASP, 4 runs (96 to 101 atoms): 565 to 802 s each on 16 vCPUs (AMD EPYC)."]}